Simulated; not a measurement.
{"formula": "YSc3Ni2", "space_group": "C2/m", "property": "orbital make-up of the electronic states", "method": {"name": "r²SCAN, with Löwdin's projections of the states", "program": "our DFT code", "known_error": "In our tests on 61 crystals, our DFT code and VASP agreed within 0.05 eV on a centre and 1 point on a share nine times in ten, but another choice of orbitals often changes a share by 10 to 60% of itself, and typically moves a centre by 0.1 eV, or by 0.3 for an early metal's d and 0.7 for a metal's p."}, "notes": ["Our DFT code projects the states on free atoms' orbitals, made orthogonal by Löwdin's method, and our own script averages over energy, so counts and shares are approximate.", "A shell's centre is the mean energy of the middle 80% of its filled states, over all its element's atoms, and its marks are the means around their 10% and 90% points. Its count includes its share of the bonds, so a formally empty shell has one too.", "Energies are from the Fermi level, and states are counted down to −12 eV, or −17 for Y 4d and Sc 3d. A shell may have gaps between its marks, so its centre is a mean and needn't be a level. Weight in a distant band can pull a mark far out, and the centre too.", "Densities of states are of both spins, and are converged to about 5%, except beside narrow peaks and in dips. Those at the Fermi level are averaged over about 0.1 eV, so beside a steep edge they take in its tail.", "The rest of the states lies in shells that aren't named, such as most elements' outer s, or in no orbital, as between the atoms. Most metals' empty p shells aren't projected on, so their neighbours' counts and shares take in part of that weight.", "The d shells of Y and Sc are wide enough to take in part of the neighbours' states, so their weight in the filled states and at the Fermi level can be too high."], "structure": {"cell": {"a": 14.349, "b": 4.717, "c": 7.702, "beta": 113.48}, "sites": [["Y", "4i", 0.1349, 0, 0.2174], ["Sc", "4i", 0.0686, 0, 0.7309], ["Sc", "4i", 0.3154, 0, 0.0104], ["Sc", "4i", 0.3748, 0, 0.4905], ["Ni", "4i", 0.2224, 0, 0.6272], ["Ni", "4i", 0.4982, 0, 0.8465]], "relaxed_in": "r²SCAN", "starting_structure": "a calculated one from the Alexandria database"}, "values": {"filled_shells": {"Y 4d": {"electrons_per_atom": 2.3, "centre_eV": -1.84, "lower_mark_eV": -3.5, "upper_mark_eV": -0.3}, "Sc 3d": {"electrons_per_atom": 1.9, "centre_eV": -1.48, "lower_mark_eV": -2.9, "upper_mark_eV": -0.3}, "Ni 3d": {"electrons_per_atom": 8.8, "centre_eV": -2.13, "lower_mark_eV": -2.7, "upper_mark_eV": -1.4}}, "states_at_the_fermi_level_per_eV_per_atom": 0.72, "mean_states_per_eV_per_atom_in_ranges_from_the_fermi_level": {"−1.5 to 0 eV": 0.78, "−0.3 to 0 eV": 0.77, "0 to 0.3 eV": 0.91, "0 to 1.5 eV": 1.17}, "shares_at_the_fermi_level_percent": {"Sc 3d": 49, "Ni 3d": 20, "Y 4d": 15, "the rest": 17}, "states_at_the_fermi_level_per_eV_per_atom_of_its_element": {"Y 4d": 0.66, "Sc 3d": 0.7, "Ni 3d": 0.43}}, "ground_state": {"method": "r²SCAN", "program": "our DFT code", "energy_above_hull_meV_per_atom": 100, "magnetic_order": "none"}, "notes_on_the_results": {"notes": ["Within 1.5 eV of the Fermi level the density of states, per eV and atom and averaged over about 0.1 eV, is highest (1.60) at +1.20 eV. Within 1.5 eV of the Fermi level it is lowest (0.56) at −1.25 eV.", "The remaining notes are on the crystal's structure and ground state.", "Another structure of this formula, one from Alexandria in space group Pmc2_1, lies 48 meV per atom below the crystal."]}, "run_times": {"this_property": ["Our DFT code, r²SCAN single point with density of states (12 atoms, 320 k-points, 2,250-point k-mesh for the density of states): 1.8 min on 16 vCPUs (Intel Xeon)."]}}